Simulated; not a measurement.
{"material": "amorphous Ge₄₉Sb₁₄Se₃₇", "family": "selector and phase-change alloys", "design": {"base": "Ge", "second": "Sb", "second_percent": 14, "third": "Se", "third_percent": 37, "fourth": null, "fourth_percent": 0}, "nominal_atomic_percent": {"Ge": 49.0, "Sb": 14.0, "Se": 37.0}, "method": "One cell of this glass, which learned potentials quenched from the melt and DFT then relaxed. One cell's values scatter about the glass's. The melts were cooled under a load, which was chosen to bring six trial glasses near their measured densities. So fast a quench leaves more disorder than a real glass has, and the composition may really crystallise or unmix. VASP then calculated the cells in r²SCAN+rVV10 at one k-point, without spin. A cell counts as relaxed if no force is over 0.15 eV/Å. A learned potential proposes how the ions follow a strain or a field, and directions in which it slides are pinned. That can leave one cell's modulus a fifth too high. The moduli are Voigt's averages, an upper bound. Neighbours are counted within 0.4 Å of the sum of their covalent radii but not across four-membered rings, and their means are over the atoms. The mean bond length averages each kind of bond's median. The formation energy is from the elements' crystals and molecules, whose runs had their own cutoff and k-meshes, with no correction. The electrons' responses are plain r²SCAN's. The spectrum is of independent electrons on a finer mesh, with the empty bands raised by HSE06's shift. Tauc's line is fitted where α is 100,000 to 400,000 per cm. The index is at 1550 nm, from that spectrum alone. The index leaves out the defects' absorption, below the Tauc gap or under 0.25 eV in r²SCAN. A nearly gapless cell's index can be a fifth from the others'.", "check_against_measurements": {"summary": "Against measurements on chalcogenide films and glasses, this method's mean error, and its root-mean-square error in a change, were: density 3% low and 4% (32 cases, and 1 with no value); Young's modulus 14% low and 20% (32 cases); index 7% high and 11% (18 cases); dielectric constant κ 4% high and 24% (8 cases, and 2 with no value); Tauc gap 22% low and 29% (27 cases). Over amorphous materials of all sorts, they were 1% high and 2% for 50 bond lengths, and 1% high and 13% for 53 coordination numbers. Between like materials the Tauc gap did no better than predicting no change. There were too few cases to judge dielectric constant κ. No formation energy or thermal conductivity was compared.", "properties": {"density": {"bar": "met", "least_change_taken_as_resolved": "10%"}, "Young's modulus": {"bar": "missed, with an error in a change of 20%, against a bar of 13% and 44% for predicting no change", "least_change_taken_as_resolved": "22%"}, "refractive index": {"bar": "missed, with an error in a change of 11%, against a bar of 3.5% and 22% for predicting no change", "least_change_taken_as_resolved": "13%"}, "mean bond length": {"bar": "missed, with an error in a change of 2.7% among films, against a bar of 2% and 22% for predicting no change", "least_change_taken_as_resolved": "4%"}, "mean coordination number": {"bar": "missed, with an error in a change of 13% (15% among films), against a bar of 10% and 69% for predicting no change", "least_change_taken_as_resolved": "17%"}}, "failed": {"Tauc gap, between like materials": "an error in a change of 29%, against a bar of 9% and 24% for predicting no change"}}, "atoms_in_the_cell": {"Ge": 49, "Sb": 14, "Se": 37}, "density_g_per_cm3": 5.096, "youngs_modulus_gpa": 39.977, "mean_coordination": 3.12, "mean_bond_length_angstrom": 2.523, "formation_energy_ev_per_atom": -0.045, "refractive_index": 4.344, "tauc_gap_ev": 0.501, "bulk_modulus_gpa": 28.488, "shear_modulus_gpa": 15.787, "hse06_gap_between_levels_at_gamma_ev": 0.868, "failures": ["It gave no response to a field. The electrons didn't reach self-consistency."], "structure_from_the_learned_potential": {"cubic_cell_side_angstrom": 13.828, "positions_angstrom": {"Ge": [[7.333, 5.415, 7.038], [2.285, 7.425, 7.511], [2.747, 8.456, 11.46], [2.045, 9.359, 2.13], [9.882, 11.567, 1.329], [4.849, 7.686, 4.698], [1.473, 5.422, 4.567], [12.943, 0.304, 1.779], [3.545, 1.053, 10.353], [2.828, 10.832, 12.315], [2.184, 4.092, 9.355], [12.072, 1.382, 7.824], [8.062, 12.409, 10.131], [9.723, 10.866, 11.315], [12.379, 11.747, 1.426], [13.816, 11.918, 9.544], [4.886, 4.599, 7.214], [2.787, 2.316, 12.412], [7.213, 0.537, 11.438], [6.599, 3.89, 11.317], [4.296, 12.653, 11.323], [9.006, 5.905, 3.32], [9.273, 1.021, 3.061], [10.612, 5.33, 13.526], [3.221, 7.253, 1.288], [0.458, 7.473, 11.384], [10.538, 4.794, 8.804], [2.644, 1.524, 4.026], [12.862, 1.6, 5.487], [10.919, 13.013, 8.08], [11.518, 0.421, 3.776], [2.242, 5.146, 2.223], [7.893, 8.348, 13.774], [12.326, 4.128, 2.558], [8.943, 4.492, 5.322], [12.48, 12.271, 4.849], [2.166, 0.662, 8.19], [1.264, 1.501, 1.888], [8.741, 7.417, 10.248], [12.011, 7.889, 8.569], [0.533, 3.733, 1.207], [7.028, 5.304, 1.912], [13.305, 3.93, 4.836], [3.447, 6.089, 5.879], [5.021, 11.168, 7.267], [12.224, 6.0, 10.296], [5.582, 13.801, 4.918], [5.403, 7.142, 2.366], [8.153, 5.136, 9.38]], "Sb": [[1.017, 4.391, 12.509], [7.677, 12.822, 2.217], [11.363, 6.574, 2.089], [6.963, 7.993, 6.304], [11.832, 7.866, 5.811], [12.552, 10.376, 12.936], [11.333, 5.101, 6.265], [3.625, 10.029, 4.48], [5.875, 2.826, 1.484], [1.455, 9.633, 6.34], [10.215, 2.9, 1.397], [8.688, 1.851, 5.506], [12.283, 3.542, 11.69], [4.099, 8.28, 9.183]], "Se": [[8.684, 8.046, 4.366], [0.012, 8.29, 13.707], [2.871, 10.787, 8.452], [0.281, 7.53, 4.461], [4.045, 7.098, 12.868], [6.223, 2.28, 4.916], [5.852, 11.424, 9.827], [7.293, 8.902, 11.543], [3.261, 11.025, 0.794], [0.704, 12.004, 11.99], [0.004, 1.634, 9.401], [7.388, 12.27, 4.736], [8.547, 13.084, 7.914], [4.763, 13.59, 7.093], [5.811, 1.883, 9.869], [2.451, 0.541, 0.079], [9.764, 8.911, 8.66], [9.979, 9.209, 0.773], [10.174, 2.448, 8.789], [13.115, 10.544, 3.356], [11.493, 12.624, 10.358], [7.944, 5.884, 13.575], [4.003, 3.707, 3.153], [4.594, 3.763, 13.222], [0.618, 13.593, 5.493], [9.466, 12.628, 13.084], [5.763, 13.381, 13.053], [6.356, 9.179, 1.49], [11.699, 1.34, 13.794], [10.653, 7.23, 11.807], [0.713, 5.795, 8.271], [8.324, 2.367, 12.424], [13.555, 9.316, 9.755], [4.112, 13.607, 3.112], [4.456, 5.39, 9.5], [2.872, 2.911, 7.229], [11.645, 11.143, 6.778]]}}, "structure_relaxed_by_dft": {"cubic_cell_side_angstrom": 13.868, "positions_angstrom": {"Ge": [[7.271, 5.586, 6.958], [2.526, 7.322, 7.441], [2.815, 8.474, 11.435], [1.988, 9.328, 2.214], [9.948, 11.553, 1.398], [4.92, 7.706, 4.737], [1.6, 5.397, 4.596], [12.95, 0.275, 1.792], [3.655, 1.11, 10.349], [2.856, 10.859, 12.389], [2.198, 4.097, 9.331], [11.923, 1.494, 7.893], [8.063, 12.472, 10.273], [9.749, 10.864, 11.35], [12.483, 11.716, 1.465], [0.005, 11.919, 9.587], [5.084, 4.179, 7.172], [2.887, 2.379, 12.404], [7.282, 0.578, 11.59], [6.661, 3.984, 11.293], [4.299, 12.775, 11.464], [9.037, 5.885, 3.356], [9.346, 1.051, 3.161], [10.473, 5.37, 13.588], [3.209, 7.268, 1.285], [0.493, 7.488, 11.335], [10.482, 4.841, 8.895], [2.528, 1.628, 3.926], [12.874, 1.639, 5.571], [10.915, 13.079, 8.158], [11.582, 0.399, 3.842], [2.194, 5.161, 2.183], [7.892, 8.46, 13.852], [12.382, 4.105, 2.563], [8.992, 4.586, 5.422], [12.55, 12.302, 4.914], [2.338, 0.535, 8.165], [1.216, 1.501, 1.773], [8.78, 7.491, 10.309], [12.017, 7.896, 8.592], [0.493, 3.774, 1.106], [7.023, 5.348, 1.961], [13.439, 3.923, 4.824], [3.699, 5.864, 5.864], [5.016, 11.162, 7.241], [12.235, 5.95, 10.31], [5.495, 0.071, 4.91], [5.386, 7.191, 2.37], [8.102, 5.291, 9.304]], "Sb": [[1.026, 4.367, 12.438], [7.759, 12.893, 2.27], [11.357, 6.521, 2.127], [7.127, 8.173, 6.209], [11.926, 7.812, 5.801], [12.609, 10.296, 12.986], [11.457, 5.044, 6.33], [3.639, 10.043, 4.549], [5.949, 2.823, 1.441], [1.523, 9.552, 6.441], [10.255, 2.886, 1.431], [8.663, 1.928, 5.579], [12.446, 3.323, 11.499], [4.295, 8.119, 9.223]], "Se": [[8.82, 8.129, 4.254], [0.056, 8.254, 13.751], [2.925, 10.723, 8.507], [0.378, 7.498, 4.503], [4.011, 7.016, 12.885], [6.233, 2.373, 4.801], [5.817, 11.595, 9.904], [7.329, 8.999, 11.596], [3.047, 11.137, 0.872], [0.669, 11.986, 12.042], [13.676, 2.145, 9.438], [7.293, 12.361, 4.796], [8.537, 13.167, 8.043], [4.763, 13.675, 7.155], [5.947, 1.888, 9.92], [2.387, 0.56, 13.796], [9.772, 8.938, 8.642], [10.015, 9.189, 0.844], [9.971, 2.499, 8.828], [13.277, 10.579, 3.418], [11.567, 12.657, 10.413], [7.972, 6.006, 13.654], [3.97, 3.67, 3.032], [4.729, 3.799, 13.22], [0.59, 13.668, 5.644], [9.429, 12.558, 13.177], [5.791, 13.49, 13.188], [6.237, 9.264, 1.415], [11.637, 1.221, 0.008], [10.729, 7.287, 11.818], [0.811, 5.883, 8.304], [8.417, 2.446, 12.473], [13.577, 9.35, 9.757], [4.0, 13.697, 3.125], [4.522, 5.302, 9.459], [2.402, 2.779, 7.217], [11.53, 11.217, 6.77]]}}, "run_times": ["melt and quench on a learned NEP in LAMMPS, and an anneal on PET-MAD-S 1.6, 6 runs (100 atoms): 1,129 to 1,670 s each on 4 vCPUs (AMD EPYC).", "r²SCAN+rVV10 relaxation in VASP, 6 runs (100 atoms): 551 to 2,717 s each on 16 vCPUs (AMD EPYC, Intel Xeon).", "r²SCAN response to a field in VASP, with no result: 4,942 s on 16 vCPUs (AMD EPYC).", "r²SCAN+rVV10 elastic constants in VASP, 6 runs (100 atoms): 595 to 1,759 s each on 16 vCPUs (AMD EPYC, Intel Xeon).", "HSE06 levels in VASP, 4 runs (100 atoms): 100 to 194 s each on 16 vCPUs (AMD EPYC, Intel Xeon).", "r²SCAN optical spectrum in VASP, 4 runs (100 atoms): 508 to 972 s each on 16 vCPUs (AMD EPYC).", "r²SCAN response to a field in VASP, 3 runs (100 atoms): 2,919 to 6,826 s each on 16 vCPUs (AMD EPYC).", "r²SCAN+rVV10 force constants in VASP, 2 runs (100 atoms): 541 to 619 s each on 16 vCPUs (AMD EPYC)."]}